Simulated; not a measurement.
{"formula": "Cs4GeS4", "space_group": "P4_2/nmc", "property": "orbital make-up of the electronic states", "method": {"name": "r²SCAN+rVV10, with Löwdin's projections of the states", "program": "our DFT code", "known_error": "In our tests on 61 crystals, our DFT code and VASP agreed within 0.05 eV on a centre and 1 point on a share nine times in ten, but another choice of orbitals often changes a share by 10 to 60% of itself, and typically moves a centre by 0.1 eV, or by 0.3 for an early metal's d and 0.7 for a metal's p."}, "notes": ["Our DFT code projects the states on free atoms' orbitals, made orthogonal by Löwdin's method, and our own script averages over energy, so counts and shares are approximate.", "A shell's centre is the mean energy of the middle 80% of its filled states, over all its element's atoms, and its marks are the means around their 10% and 90% points. Its count includes its share of the bonds, so a formally empty shell has one too.", "Energies are from the valence-band top, and states are counted down to −17 eV. A shell may have gaps between its marks, so its centre is a mean and needn't be a level. Weight in a distant band can pull a mark far out, and the centre too.", "The shares of the highest filled and the lowest empty state are means over any states that are degenerate with them. Those within 0.3 eV can differ, since a flatter band nearby can outweigh that state.", "The empty d shell of Cs isn't projected on, so the other atoms' shares take in part of that weight.", "These states are calculated without spin–orbit coupling, which would split Cs 5p.", "The remaining notes are on the crystal's structure and ground state.", "The gap in r²SCAN+rVV10 is typically 20 to 30% too narrow, by our tests."], "caution": "Some of these results are doubtful; see the notes after them.", "structure": {"origin_choice": 2, "cell": {"a": 9.515, "c": 7.113}, "sites": [["Cs", "8g", 0.25, 0.0315, 0.597], ["Ge", "2a", 0.75, 0.25, 0.75], ["S", "8g", 0.25, 0.5546, 0.0767]], "relaxed_in": "r²SCAN+rVV10", "starting_structure": "a calculated one from the Alexandria database"}, "values": {"filled_shells": {"Cs 5p": {"electrons_per_atom": 6.0, "centre_eV": -7.93, "lower_mark_eV": -8.3, "upper_mark_eV": -7.7}, "Ge 4s": {"electrons_per_atom": 1.2, "centre_eV": -9.38, "lower_mark_eV": -13.0, "upper_mark_eV": -6.1}, "Ge 4p": {"electrons_per_atom": 2.3, "centre_eV": null, "lower_mark_eV": null, "upper_mark_eV": -2.7}, "S 3p": {"electrons_per_atom": 5.0, "centre_eV": -1.1, "lower_mark_eV": -3.7, "upper_mark_eV": -0.2}}, "shares_within_0.3_eV_of_the_valence_band_top_percent": {"S 3p": 96, "the rest": 4}, "shares_within_0.3_eV_of_the_conduction_band_bottom_percent": {"S 3p": 26, "Ge 4s": 20, "Ge 4p": 1, "the rest": 52}, "shares_of_the_highest_filled_state_percent": {"S 3p": 97, "the rest": 3}, "shares_of_the_lowest_empty_state_percent": {"S 3p": 21, "Ge 4s": 19, "Ge 4p": 2, "the rest": 57}}, "ground_state": {"method": "r²SCAN+rVV10", "program": "our DFT code", "energy_above_hull_meV_per_atom": 16, "magnetic_order": "none"}, "notes_on_the_results": {"notes": ["Part of Ge 4p lies far down, among the s bands, which pull its lower mark down to −11.4 eV, and can pull its centre too, which comes out at −5.69 eV, so neither is given as a value.", "The highest energy at which Cs 5p holds most of the states is −7.62 eV, and the next band begins 1.30 eV above that.", "The rest of the states lies in shells that aren't named, such as most elements' outer s, or in no orbital, as between the atoms. At the conduction-band bottom it is so large that the named shells are a poor description. Most metals' empty p shells aren't projected on, so their neighbours' counts and shares take in part of that weight.", "The remaining notes are on the crystal's structure and ground state.", "The crystal lies 16 meV per atom above another structure of this formula, one built by analogy with a form of K₄GeS₄, in space group P-43n."]}, "run_times": {"this_property": ["Our DFT code, r²SCAN+rVV10 single point with density of states (18 atoms, 36 k-points, 288-point k-mesh for the density of states): 40 s on 16 vCPUs (Intel Xeon)."]}}